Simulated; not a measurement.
{"formula": "CdGaBO4", "space_group": "I-4", "property": "band gap", "method": {"name": "HSE06, without phonons or spin–orbit coupling, but for the values that name the coupling", "program": "dft", "known_error": "In our tests on crystals other than halides to which it gave 4 to 6 eV, HSE06 missed 14 measured band gaps by 0.4 eV on average, nearly always too narrow, and 28 edges of absorption by as much, either way."}, "notes": ["Coordinates of k are in the reciprocal axes of the conventional cell."], "values": {"band_gap_eV": 4.28, "gap_type": "indirect", "valence_top_at": "zone-boundary point k = (0.5, 0, 0.5)", "conduction_bottom_at": "Γ", "least_direct_gap_eV": 4.61, "least_direct_gap_at": "Γ", "band_gap_with_spin_orbit_eV": 4.28}, "structure": {"cell": {"a": 4.828, "c": 7.043}, "sites": [["Cd", "2a", 0, 0, 0], ["Ga", "2b", 0, 0, 0.5], ["B", "2c", 0, 0.5, 0.25], ["O", "8g", 0.1482, 0.2894, 0.3633]], "relaxed_in": "r²SCAN", "starting_structure": "a calculated one, made by putting other elements into a structure from the Materials Project or the Crystallography Open Database and relaxing it with the learned potential PET-OMat"}, "ground_state": {"method": "r²SCAN", "program": "dft", "energy_above_hull_meV_per_atom": 9, "band_gap_eV": 3.13, "magnetic_order": "none"}, "notes_on_the_results": {"notes": ["Spin–orbit coupling doesn't change the gap in r²SCAN on this structure, and so is taken not to change HSE06's."]}, "run_times": {"this_property": ["HSE06 single point (7 atoms, 4×4×4 k-mesh): 9 s on 16 vCPUs (Intel Xeon).", "r²SCAN+SOC single point with band energies (7 atoms, 5×5×5 k-mesh, with a search for the band edges over many further k-points): 10 s on 16 vCPUs (Intel Xeon).", "Together these used 5.1 vCPU-minutes.", "Of these, the runs added for a study of the band edges with spin–orbit coupling (methods run: r²SCAN+SOC) used 2.7 vCPU-minutes.", "A calculation may also rest on runs that weren't added for it."]}}